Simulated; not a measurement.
{"property": "charge levels of a point defect", "host": "zinc-blende GaAs", "formula": "GaAs", "space_group": "F-43m", "defect": "Zn on a site of Ga", "symbol": "Zn_Ga", "method": "The defects' values and the gaps are calculated by DFT, and not measured. The main ones are the hybrid HSE06's, with r²SCAN's beside them where those were obtained. The program is the DFT code, a plane-wave PAW code, at 420 eV, with one mean-value k-point in each supercell. In every functional the cell is held at r²SCAN's lattice, and the host's sites and the distances between them are r²SCAN's. At each charge r²SCAN relaxed many starts in the small cell (sites, bonds made or broken, spins and random moves), and the best of those in the main cell. HSE06 then relaxed the best few at the charges that might be stable, with further starts where a carrier might settle on one atom. In the main cell the lowest states' energies add r²SCAN's change from that k-point to a 2×2×2 mesh. Charged cells have Kumagai and Oba's correction (Phys. Rev. B 89, 195205), by our own code, with the static permittivity. Band edges are the perfect crystal's in the same functional, a hybrid's from a coarse mesh plus r²SCAN's change to a fine one, and they aren't shifted to the measured gap. As a check of the size, r²SCAN's lowest structures were relaxed again in the large cell. There is no spin–orbit coupling, dispersion term or vibrational energy. Each run's spin is collinear and fixed. Open shells with no net spin were tried only on dangling bonds in a covalent crystal, or where some moments had turned over by themselves. Holes on separate anions were mostly tried only with parallel spins, so their net spin is undecided.", "known_error": "Against 60 measured levels of pairs, most of them in Si and none a deep one in an oxide, this method's HSE06 missed by 0.09 eV on average and by at most 0.42, so close levels or spins may be in the wrong order, and 14 of the 60 came out metastable or at or beyond a band's edge. Against 18 measured binding energies HSE06 missed by 0.21 eV on average and by at most 0.74, nearly always binding too strongly. Other functionals' values weren't checked against measurements. Levels in wide-gap oxides and nitrides are probably less sure, since they move with the share of exact exchange. The large cell moved about 95% of r²SCAN's levels and bindings by 0.09 eV or less, though it tends to move a layered host's further. Searching 61 defects again, with three times the random moves, found a lower state in HSE06 for 5 of them, by 0.2 to 0.5 eV, and at 7 of 183 stable charges.", "definitions": "Each charge has the lowest sites, shape and spin that were found for it, so a level may join states on unlike sites. Levels are thermodynamic. Stable charges, structures and unlabelled values are HSE06's. A level at or just beyond an edge is of a localised state, and may lie inside the real gap, above all where HSE06's is too narrow. Another functional's values are for the same charges, from its own valence band, and may lie outside its own gap. They're left out where no such state was obtained in it, or its lowest isn't counted. A state isn't counted if a carrier has over 30% of its weight spread on the far half of the atoms, so shallow, hydrogen-like levels are missing, and such a donor or acceptor shows as charged across the gap. Nor is one in which the host breaks down at an extreme charge, by joining its anions with more holes than the parts bring or by further atoms leaving their sites, though most that have a milder charge's shape do count, as do most pairs with v_O at +2. Such states weren't searched in full. A state's energy is its cell's less the perfect cell's, with its electrons exchanged at the valence band's top and no reservoir for its atoms. Its nearest atoms are in Å from its middle. An atom's moment is the spin in its share of the cell, which can be a neighbour's dangling bond's. A small v is a vacancy.", "notes_with_values_in_HSE06_unless_they_name_another_method": [], "band_gap_eV": {"HSE06": 1.35, "r2SCAN": 0.96}, "stable_charges_in_HSE06": [-1], "charge_transition_levels": [], "states": [{"method": "HSE06, with r²SCAN's change to the finer mesh in its energy", "charge": -1, "stable_for_fermi_levels_eV": [0.0, 1.35], "net_spin_μB": 0, "structure": "One Zn lies on a 4-fold site of Ga, with 4 As at 2.44 Å.", "energy_eV": {"HSE06": 465.579}, "of_which_Kumagai_Oba_correction_eV": 0.097, "nearest_atoms": ["Zn 0.00 0.00 0.00", "As 1.41 1.41 1.41", "As -1.41 -1.41 1.41", "As 1.41 -1.41 -1.41", "As -1.41 1.41 -1.41"]}], "search": {"charges_tried": [-3, -2, -1, 0, 1], "r2SCAN_relaxations_in_the_small_cell": 135, "r2SCAN_relaxations_in_the_main_cell": 5, "HSE06_relaxations": 1}, "host_crystal": {"lattice": "relaxed in r²SCAN", "primitive_cell_Å": ["2.8335 -2.8335 0.0000", "-2.8335 0.0000 -2.8333", "2.8335 2.8335 0.0000"], "atoms_Å": ["Ga 0.0000 0.0000 0.0000", "As 1.4167 -1.4167 -1.4167"], "static_permittivity_in_r2SCAN_xx_yy_zz": [13.6, 13.6, 13.6], "supercells": {"small": {"atoms": 64, "nearest_image_Å": 11.3}, "main": {"atoms": 216, "nearest_image_Å": 17.0, "matrix": [[3, 6, 3], [3, 0, 3], [3, 0, -3]], "k_point": [0.23, -0.23, -0.25]}, "large": {"atoms": 440, "nearest_image_Å": 23.7}}}, "run_times": ["search of many r²SCAN relaxations, four at a time, in the small cell, 5 runs (64 atoms): 366 to 1,355 s each on 16 vCPUs (AMD EPYC).", "r²SCAN relaxation, in the main cell: 72 s on 32 vCPUs (AMD EPYC).", "r²SCAN relaxation, in the main cell, 5 runs: 6 to 11 s each on one H100.", "HSE06 band edges, in the primitive cell (2 atoms): 15 s on 32 vCPUs (AMD EPYC).", "r²SCAN band edges, in the primitive cell, 2 runs (2 atoms): 6 to 25 s each on 32 vCPUs (AMD EPYC).", "HSE06 relaxation, in the main cell, 2 runs: 16 to 19 s each on one H100.", "r²SCAN single point, in the main cell on 2×2×2 k-points: 273 s on 32 vCPUs (AMD EPYC).", "r²SCAN single point, in the main cell on 2×2×2 k-points, 2 runs: 11 s each on one H100.", "r²SCAN single point, in the main cell: 5 s on one H100.", "r²SCAN relaxation, in the large cell, 2 runs: 14 to 19 s each on one H100."]}